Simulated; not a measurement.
{"formula": "Na2Tl3InI6", "space_group": "C2/m", "property": "relaxed structure and formation energy", "method": {"name": "r²SCAN+rVV10", "program": "our DFT code"}, "notes": ["A learned potential took the relaxation's first steps, and DFT finished it. No distortion of lower symmetry was looked for, except any that an order of spins or orbitals brings, so the crystal may be unstable against one.", "The values with spin–orbit coupling rest on a further run, with no atom moved. All the others leave it out. In our tests on six compounds, our DFT code and VASP differed by 0.01 eV per atom on average in the coupling's effect on the formation energy.", "The hull is built from a list of measured and predicted phases of these elements, in the same method. Most of those were relaxed by a learned potential and then loosely by DFT, which in a few left the potential's cell as it was.", "Without spin–orbit coupling, which lowers free atoms of Tl, Pb, Bi and Po, the cohesive energy is too high.", "A label such as Tl1 counts that element's sites, in the structure's order.", "The formation energy is relative to bcc Na, hcp Tl, fcc In and solid I₂.", "Our list of phases has no other structure of this formula, so none was compared.", "Without spin–orbit coupling, the gap in r²SCAN+rVV10 of a halide of Tl or Pb is typically about 10% too narrow.", "With spin–orbit coupling a gap in r²SCAN+rVV10 is usually too narrow, so it needn't be nearer the real one than the gap without."], "values": {"formation_energy_eV_per_atom": -0.91, "energy_above_hull_meV_per_atom": 29, "cohesive_energy_eV_per_atom": 2.63, "band_gap_eV": 1.99, "gap_is_direct": false, "least_direct_gap_eV": 2.07, "density_g_per_cm3": 5.49, "volume_Å3_per_atom": 38.71, "magnetic_order": "none", "formation_energy_with_spin_orbit_eV_per_atom": -0.861, "band_gap_with_spin_orbit_eV": 1.8, "least_direct_gap_with_spin_orbit_eV": 1.88, "dimensions_of_bonding": 3, "is_polar": false, "nearest_neighbours_Å": {"Na–I": 3.19, "In–I": 3.38, "Tl–I": 3.4}, "neighbours": {"Na": "6 I at 3.19 to 3.27 Å [NaI₆ octahedron]", "Tl1": "6 I (4 at 3.41 and 2 at 3.49 Å) [TlI₆ octahedron, angles 84 to 96°]", "Tl2": "6 I at 3.40 to 3.55 Å [TlI₆ octahedron, angles 84 to 95°]", "In": "6 I (4 at 3.38 and 2 at 3.45 Å) [InI₆ octahedron, angles 84 to 96°]", "I1": "2 Na at 3.27 Å, 3 Tl (1 at 3.40 and 2 at 3.52 Å) and 1 In at 3.45 Å", "I2": "3 Na (1 at 3.19 and 2 at 3.26 Å) and 3 Tl (1 at 3.49 and 2 at 3.50 Å)", "I3": "1 Na at 3.21 Å, 2 In at 3.38 Å and 3 Tl (2 at 3.41 and 1 at 3.55 Å)"}, "lowest_mixture_of_other_formulas": [{"formula": "TlI", "space_group": "Cmcm", "share_of_atoms": 0.5, "formation_energy_eV_per_atom": -0.724, "structure_is_from": "the Materials Project"}, {"formula": "NaI", "space_group": "Fm-3m", "share_of_atoms": 0.333, "formation_energy_eV_per_atom": -1.472, "structure_is_from": "the Materials Project"}, {"formula": "InI", "space_group": "Cmcm", "share_of_atoms": 0.167, "formation_energy_eV_per_atom": -0.522, "structure_is_from": "the Materials Project"}], "energy_above_that_mixture_meV_per_atom": 29}, "structure": {"cell": {"a": 20.875, "b": 4.738, "c": 9.673, "beta": 103.78}, "sites": [["Na", "4i", 0.3295, 0, 0.1619], ["Tl", "2a", 0, 0, 0], ["Tl", "4i", 0.3372, 0, 0.6684], ["In", "2c", 0, 0, 0.5], ["I", "4i", 0.1698, 0, 0.6044], ["I", "4i", 0.1721, 0, 0.071], ["I", "4i", 0.4878, 0, 0.246]], "relaxed_in": "r²SCAN+rVV10", "before_relaxation": {"source": "a calculated one from the Alexandria database", "space_group": "C2/m", "cell": {"a": 21.269, "b": 4.855, "c": 9.828, "beta": 103.71}, "sites": [["Na", "4i", 0.33, 0, 0.1624], ["Tl", "2a", 0, 0, 0], ["Tl", "4i", 0.3352, 0, 0.6688], ["In", "2c", 0, 0, 0.5], ["I", "4i", 0.1689, 0, 0.6029], ["I", "4i", 0.1723, 0, 0.0714], ["I", "4i", 0.4889, 0, 0.2464]]}}, "notes_on_the_results": {"notes": ["Through its 6 I, Na shares edges with 4 Na, 6 Tl and 2 In, and corners with 6 Tl. Through its 6 I, Tl1 shares edges with 4 Na, 6 Tl and 2 In, and corners with 2 Na and 4 In. Through its 6 I, Tl2 shares edges with 4 Na, 6 Tl and 2 In, and corners with 5 Na and 1 In. Through its 6 I, In shares edges with 4 Na, 6 Tl and 2 In, and corners with 6 Tl.", "No moments survive from a start with parallel spins.", "The band gap is indirect, from the zone-boundary point k = (1, 0, 0) to the zone-boundary point k = (0.5, 0.5, 0). The least direct gap lies at the zone-boundary point k = (1, 0, 0). Here k is in the reciprocal axes of the conventional cell."], "on_the_method": {"known_error": "On compounds with a large volume per atom in our tests, it missed measured formation enthalpies by 0.06 eV per atom and volumes by 1.7% on average. Its competing phases and elements may have used any of our builds. Put on one zero, their energies agreed within 0.13 meV per atom in nine of ten, but about one magnetic run in fifty ended in another state."}}, "run_times": {"relaxation_and_ground_state": ["The learned potential PET-MAD, first guess at the structure, which DFT may not use (12 atoms): 14 s on 4 vCPUs (AMD EPYC).", "Our DFT code, r²SCAN+rVV10 single point, 2 runs (12 atoms): 15 s (15 k-points) and 37 s (24 k-points, spin-polarised) on 4 vCPUs (Intel Xeon).", "Our DFT code, r²SCAN+rVV10 relaxation, 2 runs (12 atoms): 10 s (96 k-points, 2 steps) and 16 s (24 k-points, 6 steps) on 16 vCPUs (Intel Xeon).", "Our DFT code, r²SCAN+rVV10 single point with band energies, 2 runs (12 atoms, 24 k-points): 15 s (bands at 44 k-points) and 18 s (bands at 74 k-points) on 16 vCPUs (Intel Xeon).", "Our DFT code, r²SCAN+rVV10 single point with band energies (12 atoms, 24 k-points, bands at 15 k-points): 26 s on 4 vCPUs (Intel Xeon).", "Our DFT code, r²SCAN+rVV10+SOC single point with band energies, 2 runs (12 atoms, 15 k-points): 20 s (bands at 10 k-points) and 32 s (with a search for the band edges over many further k-points) on 16 vCPUs (Intel Xeon).", "Together these used 36 vCPU-minutes."]}}